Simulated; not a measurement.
{"formula": "La5U2S12", "space_group": "C2/m", "property": "band gap", "method": {"name": "HSE06, without phonons or spin–orbit coupling", "program": "dft", "known_error": "We have no test on such magnets, and in our tests on four magnetic dioxides of actinides HSE06 missed the measured gap by 0.3 eV on average."}, "notes": ["Whether the gap is direct is judged in the zone of the magnetic cell, which is twice as large as the crystal's primitive cell and folds its bands.", "HSE06 with spin–orbit coupling isn't set up here for magnets.", "Spin–orbit coupling, which is left out, splits a partly filled f shell, and may change this gap markedly.", "The remaining notes are on the crystal's structure and ground state.", "A partly filled 5f shell has several states in r²SCAN, and a calculation can end in one that is up to 0.1 eV per atom above the lowest, with another gap and another ranking of the magnetic orders.", "The ground state's moments on uranium are the spins alone, without the orbital moments that spin–orbit coupling brings. The real moments on uranium, and their order, may be quite different, or they may vanish.", "r²SCAN puts the filled 5f levels of uranium too high and the empty ones too low, which can close a gap.", "r²SCAN+rVV10 can give a metal moments that are too large, or that the real one lacks, and can choose the wrong order."], "caution": "The crystal's structure or ground state is in some doubt; see the notes after the results.", "values": {"band_gap_eV": 0.17, "gap_type": "indirect, but nearly direct", "least_direct_gap_eV": 0.18, "band_gap_with_spin_orbit_eV": null}, "structure": {"cell": {"a": 15.759, "b": 7.61, "c": 9.148, "beta": 107.49}, "sites": [["La", "2a", 0, 0, 0], ["La", "4i", 0.295, 0, 0.1363], ["La", "4i", 0.3096, 0, 0.6741], ["U", "4h", 0, 0.251, 0.5], ["S", "4i", 0.0026, 0, 0.3084], ["S", "4i", 0.4979, 0, 0.2916], ["S", "8j", 0.1493, 0.2518, 0.0675], ["S", "8j", 0.1722, 0.2688, 0.5882]], "relaxed_in": "r²SCAN+rVV10", "starting_structure": "a calculated one from the Open Quantum Materials Database"}, "ground_state": {"method": "r²SCAN+rVV10", "program": "dft", "energy_above_hull_meV_per_atom": 97, "band_gap_eV": 0.0, "band_gap_with_spin_orbit_eV": 0.0, "magnetic_order": "antiferromagnetic", "kind_of_order_is_decided_in_this_method": false}, "notes_on_the_results": {"notes": ["The remaining notes are on the crystal's structure and ground state.", "The magnetic order is undecided, since the lowest states are too close to rank with confidence.", "The ground state's bands, in r²SCAN+rVV10, touch or overlap only slightly, and that functional can close a real gap.", "Spin–orbit coupling takes the ground state's density of states at the Fermi level from 0.08 to 0.11 per eV per atom."]}, "run_times": {"this_property": ["HSE06 single point with band energies, 3 runs (38 atoms, 9 k-points, bands at 7 k-points, spin-polarised): 23 to 27 min each on 32 vCPUs (Intel Xeon), summing to 74 min.", "PBEsol+U single point, 2 runs (38 atoms, 4 k-points, spin-polarised): 54 to 93 s each on 4 vCPUs (Intel Xeon).", "PBEsol+U search for the lowest filling of the orbitals (38 atoms, 4 k-points, spin-polarised, light settings): 7.6 min on 4 vCPUs (Intel Xeon).", "Together these used 40 vCPU-hours."]}}